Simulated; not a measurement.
{"formula": "Cu7Ag", "space_group": "Fm-3m", "property": "dilute substitutional solute", "of": {"solute": "Zn"}, "method": {"name": "r²SCAN supercell, relaxed in a fixed cell and corrected for its strain", "program": "dft", "known_error": "In pure non-magnetic metals, plain r²SCAN missed 22 measured heats of solution by 0.13 eV on average and up to 0.5, 32 changes of volume by 0.6 Å³ and up to 3.8, with transition metals' the worst, and 18 bindings with a vacancy by 0.07 eV and up to 0.2, and all three heats at saturation were 0.3 to 0.7 eV too high; no compound was checked."}, "notes": ["One atom of Zn took the place of one of Ag or Cu in a supercell of 64 atoms that repeats every 10.3 Å, and the atoms were relaxed in the fixed cell. Each of three unlike sites was calculated.", "No site between the atoms was calculated. Each relaxation kept its starting symmetry, so a lower form with less would have been missed. Zero-point motion and the entropy of vibrations are left out.", "An element's sites are numbered in the order in which the structure lists them."], "values": {"replaces": "Ag", "heat_of_solution_from_its_element_eV": -0.83, "chemical_potential_of_the_replaced_atom_for_that_heat_from_its_element_eV": 0.0, "heat_of_solution_at_saturation_eV": -0.53, "change_of_volume_Å3_per_solute_atom": -4.6}, "structure": {"cell": {"a": 7.315}, "sites": [["Cu", "4a", 0, 0, 0], ["Cu", "24d", 0, 0.25, 0.25], ["Ag", "4b", 0.5, 0.5, 0.5]], "relaxed_in": "r²SCAN", "starting_structure": "an ordered model of a disordered alloy, made by putting other elements into a structure from the Materials Project or the Crystallography Open Database and relaxing it with the learned potential PET-OMat"}, "ground_state": {"method": "r²SCAN", "program": "dft", "energy_above_hull_meV_per_atom": 71, "magnetic_order": "none"}, "notes_on_the_results": {"notes": ["Its heat of solution on Ag is −0.83 eV, counted from hcp Zn (space group P6_3/mmc), so dissolving it gives off heat. That is for the growth of the host that favours the solute most, with a chemical potential, counted from the element at 0 K, of 0.00 eV for Ag, in equilibrium with elemental Cu. It would be −0.34 eV on Cu1 and −0.31 eV on Cu2, in the growth that favours each. At saturation the heat on Ag is −0.53 eV, with chemical potentials, counted from the elements at 0 K, of −0.30 eV for Zn and 0.00 eV for Ag, in equilibrium with elemental Cu and solid Cu₃Zn (structure by analogy). That heat depends on how stable solid Cu₃Zn really is, for which only a predicted structure was used. With little or no cost even then, it may dissolve far beyond the dilute limit, or form a compound that isn't listed. The host lies 71 meV per atom above its competing phases, which set the chemical potentials. Its own atoms' are on average that much higher, and one element's may be several times that, which would shift the heats.", "Relaxing moves the nearest atoms: 12 Cu by 0.04 Å inwards on average. By the cell's stress and the host's bulk modulus, each atom of Zn would shrink the crystal by 4.6 Å³, or 37% of a mean atom's volume. No moment was put on the solute.", "The remaining notes are on the crystal's structure and ground state.", "Another structure of this formula, one from OQMD in space group Pmmm, lies 20 meV per atom below the crystal."]}, "run_times": {"this_property": ["Choice of a supercell: 3 s on 16 vCPUs (AMD EPYC).", "r²SCAN single point, 3 runs (8 atoms, 12×12×12 k-mesh): 7 to 14 s each on 4 vCPUs (AMD EPYC), summing to 35 s.", "r²SCAN single point, 6 runs (64 atoms): from 32 s (3×3×3 k-mesh, spin-polarised) to 3.0 min (6×6×6 k-mesh) on 16 vCPUs, summing to 7.3 min.", "r²SCAN relaxation in a fixed cell, 6 runs (64 atoms, 3×3×3 k-mesh): from 19 s (3 steps) to 39 s (4 steps) on 16 vCPUs (AMD EPYC), summing to 2.8 min.", "Together these used 2.7 vCPU-hours.", "Its runs, timed or not, include those on the perfect crystal, but not any shared ones behind its elements' energies and its competing phases."]}}